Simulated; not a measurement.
{"material": "amorphous B₀.₈Ca₀.₂O₁.₄ on 4H-SiC", "family": "amorphous insulators on GaN and silicon carbide", "design": {"channel": "4H-SiC", "host": "B", "guest": "Ca", "share": 0.2, "nitrogen": 0}, "what": "one cell of amorphous B₀.₈Ca₀.₂O₁.₄", "formula": "Ca11B44O77", "method": "Quenched from the melt with the learned potential PET-MAD, which also gave the vibrations, and relaxed with its cell in r²SCAN (our DFT code). The gap with vibrations is from one snapshot, so its difference from the gap at rest is noisy. A gap is at Γ. It passes over one filled level for every 20 anions, and up to as many empty ones that are spread over fewer than ten atoms. The optical permittivity is from r²SCAN in VASP.", "check_against_measurements": {"summary": "Barriers for holes were compared with 18 photoemission values from three groups, mostly of simple oxides on GaN. A change of insulator within one group's values was 0.63 eV off, against 1.03 eV for predicting no change, but among the metal oxides alone it was hardly better than predicting no change. Barriers for electrons failed the same check (1.6 eV off, no better than no change), and oxynitrides, the interface's own dipole and the other properties are unchecked.", "properties": {"barrier for holes": {"bar": "missed, with an error in a change of 0.63 eV, where 0.5 was allowed and predicting no change gives 1.03", "least_change_taken_as_resolved": "0.65 eV"}}, "failed": {"barrier for electrons": "an error in a change of 1.63 eV, against a bar of 0.50 and 1.60 for predicting no change"}}, "known_limit": "Against 12 measured cases on GaN and SiC, ten of this method's conduction edges were within about 0.8 eV, as often high as low. MgO's was about 3 eV too low, and that of an oxide of Al and Ti 1.5 eV too high. So a change in the barrier for electrons between insulators was no better than predicting none.", "caveats": ["By our own rule, a cell is partly crystallised if its cations' strongest Bragg peak is over half a perfect crystal's. Glassy ones have 0.15 to 0.4 of it, and some lie between.", "The hybrid's gaps of these glasses can miss those of real films by about 2 eV either way. Silica's is 9.9 eV against a measured 8.9 (Afanas'ev and Stesmans, 2000), and MgO's barriers on GaN are 2.3 eV for holes and 0.1 for electrons, against a measured 1.2 and 2.8 (Supardan and colleagues, 2019)."], "quench_ps": 14.7, "partly_crystallised": false, "density_g_cm3": 2.033, "optical_permittivity_zz": 2.235, "gap_ev": {"r2scan": 5.194, "hse06": 6.274, "dielectric_dependent_pbe0": 8.95, "dielectric_dependent_pbe0_with_vibrations": 8.684}, "cations": {"B": {"anions_around": 3.0, "median_bond_angstrom": 1.375}, "Ca": {"anions_around": 6.455, "median_bond_angstrom": 2.4}}, "largest_force_left_ev_angstrom": 0.052, "structure_from_learned_potential": {"lattice_angstrom": [[12.413, 0.0, 0.0], [0.0, 12.413, 0.0], [0.0, 0.0, 12.413]], "sites_fractional": [["B", 0.3642, 0.9459, 0.1965], ["O", 0.9763, 0.364, 0.293], ["B", 0.6651, 0.7229, 0.9073], ["O", 0.2865, 0.0159, 0.9229], ["O", 0.1261, 0.5236, 0.8712], ["O", 0.3136, 0.0317, 0.2063], ["B", 0.082, 0.8135, 0.546], ["O", 0.3316, 0.2797, 0.2434], ["O", 0.8304, 0.453, 0.2187], ["B", 0.5559, 0.3017, 0.4279], ["Ca", 0.6033, 0.9449, 0.8062], ["O", 0.4018, 0.734, 0.6652], ["B", 0.8173, 0.8446, 0.9127], ["B", 0.6428, 0.1749, 0.92], ["B", 0.7934, 0.3409, 0.5455], ["B", 0.1016, 0.9146, 0.7103], ["B", 0.8301, 0.2234, 0.9848], ["O", 0.1448, 0.8526, 0.6291], ["O", 0.788, 0.2739, 0.4566], ["Ca", 0.4431, 0.7187, 0.8394], ["O", 0.4449, 0.2859, 0.3989], ["B", 0.0366, 0.5867, 0.8469], ["B", 0.5008, 0.1386, 0.1488], ["B", 0.0361, 0.2766, 0.501], ["B", 0.3276, 0.2415, 0.6801], ["O", 0.7582, 0.2978, 0.6437], ["O", 0.9618, 0.5481, 0.775], ["B", 0.165, 0.6474, 0.4619], ["O", 0.4345, 0.897, 0.8793], ["O", 0.7966, 0.3292, 0.0069], ["O", 0.4718, 0.7623, 0.4777], ["B", 0.2413, 0.3331, 0.2777], ["O", 0.0035, 0.5397, 0.1933], ["O", 0.9584, 0.7235, 0.2544], ["O", 0.9296, 0.1888, 0.9961], ["O", 0.3101, 0.863, 0.0261], ["O", 0.6491, 0.0063, 0.6388], ["O", 0.2927, 0.4699, 0.9462], ["O", 0.9742, 0.8409, 0.5437], ["B", 0.6445, 0.0066, 0.1945], ["B", 0.9691, 0.2575, 0.6889], ["B", 0.1834, 0.0156, 0.8771], ["Ca", 0.5954, 0.1839, 0.6707], ["O", 0.589, 0.1208, 0.8463], ["O", 0.93, 0.8454, 0.9264], ["O", 0.6967, 0.9246, 0.4698], ["B", 0.4251, 0.2536, 0.2973], ["B", 0.8596, 0.4154, 0.9813], ["O", 0.2958, 0.717, 0.1545], ["O", 0.5886, 0.2559, 0.9834], ["O", 0.2343, 0.2879, 0.9758], ["O", 0.9322, 0.554, 0.3533], ["O", 0.4225, 0.3384, 0.9585], ["O", 0.8011, 0.4363, 0.7794], ["O", 0.985, 0.2242, 0.5838], ["B", 0.2048, 0.5366, 0.9472], ["B", 0.5437, 0.6924, 0.0593], ["O", 0.2382, 0.539, 0.1878], ["O", 0.4051, 0.4683, 0.6286], ["O", 0.8124, 0.9319, 0.317], ["O", 0.6262, 0.9861, 0.3008], ["Ca", 0.2405, 0.1338, 0.0678], ["O", 0.2391, 0.2914, 0.6831], ["Ca", 0.9877, 0.51, 0.5763], ["O", 0.124, 0.7512, 0.4664], ["B", 0.7316, 0.3636, 0.7332], ["B", 0.2461, 0.6275, 0.1208], ["Ca", 0.2503, 0.422, 0.5418], ["O", 0.7651, 0.7503, 0.9457], ["B", 0.8171, 0.926, 0.2095], ["Ca", 0.9201, 0.0442, 0.8709], ["O", 0.1467, 0.286, 0.2514], ["O", 0.0003, 0.7363, 0.069], ["B", 0.363, 0.787, 0.0947], ["O", 0.1114, 0.0826, 0.9205], ["O", 0.6803, 0.5408, 0.1471], ["O", 0.8263, 0.4427, 0.5365], ["O", 0.9936, 0.9438, 0.7051], ["O", 0.167, 0.9436, 0.7931], ["O", 0.5794, 0.7006, 0.1634], ["O", 0.9762, 0.3693, 0.7147], ["O", 0.2465, 0.428, 0.3394], ["Ca", 0.5908, 0.8054, 0.3555], ["O", 0.1589, 0.5796, 0.5445], ["B", 0.9852, 0.7555, 0.962], ["B", 0.7264, 0.9887, 0.3755], ["B", 0.7176, 0.1896, 0.4403], ["B", 0.9423, 0.4641, 0.2587], ["O", 0.5012, 0.1921, 0.2439], ["O", 0.7562, 0.0971, 0.4008], ["O", 0.6327, 0.3474, 0.7726], ["O", 0.6082, 0.2064, 0.4657], ["O", 0.6178, 0.7594, 0.8195], ["B", 0.4455, 0.5003, 0.7145], ["B", 0.918, 0.4374, 0.7913], ["O", 0.4339, 0.1755, 0.0637], ["B", 0.651, 0.628, 0.2115], ["O", 0.4164, 0.1946, 0.6711], ["O", 0.2067, 0.6182, 0.3601], ["B", 0.3504, 0.922, 0.9392], ["O", 0.7715, 0.9313, 0.8725], ["O", 0.2062, 0.6203, 0.0174], ["O", 0.0448, 0.2244, 0.4015], ["B", 0.9285, 0.9103, 0.6177], ["B", 0.4789, 0.2528, 0.9977], ["O", 0.7371, 0.9733, 0.1456], ["O", 0.6044, 0.649, 0.9753], ["B", 0.9517, 0.7789, 0.1591], ["O", 0.0273, 0.6885, 0.8862], ["O", 0.4447, 0.7283, 0.0331], ["B", 0.9708, 0.6155, 0.2677], ["O", 0.9406, 0.4086, 0.9071], ["O", 0.601, 0.3952, 0.4154], ["O", 0.0813, 0.3742, 0.5108], ["Ca", 0.6031, 0.4458, 0.916], ["O", 0.8267, 0.9451, 0.6147], ["B", 0.7217, 0.9597, 0.5746], ["Ca", 0.0648, 0.2662, 0.8925], ["O", 0.9571, 0.1873, 0.7685], ["Ca", 0.7453, 0.4896, 0.3831], ["O", 0.5679, 0.0553, 0.1287], ["B", 0.0538, 0.2938, 0.3168], ["O", 0.7508, 0.1577, 0.9407], ["O", 0.4824, 0.535, 0.8036], ["B", 0.4354, 0.748, 0.5713], ["B", 0.3098, 0.3618, 0.9608], ["O", 0.6808, 0.6479, 0.3118], ["O", 0.4189, 0.8586, 0.1873], ["O", 0.8956, 0.8727, 0.1521], ["B", 0.7827, 0.5, 0.1332], ["O", 0.8286, 0.509, 0.032], ["B", 0.2287, 0.532, 0.2972]]}, "structure_after_r2scan": {"lattice_angstrom": [[11.527, -0.158, 0.313], [-0.158, 12.946, -0.546], [0.313, -0.546, 11.792]], "sites_fractional": [["B", 0.327, 0.9618, 0.2006], ["O", 0.953, 0.3876, 0.3132], ["B", 0.6935, 0.7367, 0.9028], ["O", 0.2638, 0.011, 0.9378], ["O", 0.1478, 0.5063, 0.8577], ["O", 0.2741, 0.0431, 0.1972], ["B", 0.0642, 0.791, 0.5344], ["O", 0.3058, 0.2591, 0.251], ["O", 0.7858, 0.4592, 0.2452], ["B", 0.5309, 0.2921, 0.4534], ["Ca", 0.6248, 0.9553, 0.8403], ["O", 0.3612, 0.7091, 0.6752], ["B", 0.8681, 0.8446, 0.8937], ["B", 0.6918, 0.1865, 0.958], ["B", 0.7795, 0.3371, 0.541], ["B", 0.1205, 0.9197, 0.6796], ["B", 0.899, 0.2159, 0.0375], ["O", 0.148, 0.8386, 0.601], ["O", 0.7749, 0.2672, 0.447], ["Ca", 0.4356, 0.7364, 0.8441], ["O", 0.4107, 0.2774, 0.4199], ["B", 0.0615, 0.5769, 0.8393], ["B", 0.4949, 0.1303, 0.1499], ["B", 0.0339, 0.2695, 0.4807], ["B", 0.3142, 0.2342, 0.6996], ["O", 0.7445, 0.2979, 0.6452], ["O", 0.963, 0.541, 0.7899], ["B", 0.1638, 0.625, 0.4437], ["O", 0.4311, 0.9127, 0.8742], ["O", 0.8863, 0.3191, 0.0784], ["O", 0.3939, 0.7713, 0.4805], ["B", 0.2287, 0.3378, 0.2548], ["O", 0.9737, 0.5335, 0.1842], ["O", 0.9465, 0.7194, 0.2422], ["O", 0.998, 0.1661, 0.0325], ["O", 0.3005, 0.8624, 0.0271], ["O", 0.6289, 0.0021, 0.6578], ["O", 0.3276, 0.4496, 0.914], ["O", 0.9539, 0.8304, 0.539], ["B", 0.626, 0.9881, 0.1866], ["B", 0.9595, 0.2627, 0.6804], ["B", 0.2037, 0.0316, 0.8432], ["Ca", 0.589, 0.1748, 0.698], ["O", 0.6432, 0.1323, 0.8721], ["O", 0.989, 0.8414, 0.9051], ["O", 0.6759, 0.9249, 0.4705], ["B", 0.3992, 0.2363, 0.3105], ["B", 0.872, 0.3958, 0.0101], ["O", 0.3108, 0.7186, 0.1443], ["O", 0.6302, 0.2671, 0.0229], ["O", 0.2516, 0.2953, 0.9877], ["O", 0.9101, 0.5717, 0.3594], ["O", 0.4565, 0.3484, 0.9929], ["O", 0.7857, 0.4379, 0.7932], ["O", 0.977, 0.2229, 0.5683], ["B", 0.2475, 0.5243, 0.9151], ["B", 0.5643, 0.7207, 0.0699], ["O", 0.2571, 0.5404, 0.1441], ["O", 0.4153, 0.4623, 0.6482], ["O", 0.8056, 0.9308, 0.3065], ["O", 0.6045, 0.9785, 0.2995], ["Ca", 0.1905, 0.1509, 0.0697], ["O", 0.2339, 0.2973, 0.6915], ["Ca", 0.9958, 0.4938, 0.5643], ["O", 0.0869, 0.7058, 0.465], ["B", 0.712, 0.3639, 0.742], ["B", 0.2783, 0.6295, 0.089], ["Ca", 0.2811, 0.4098, 0.5261], ["O", 0.8114, 0.7502, 0.9102], ["B", 0.8078, 0.9082, 0.194], ["Ca", 0.9436, 0.0643, 0.8562], ["O", 0.1216, 0.3111, 0.2162], ["O", 0.0245, 0.7274, 0.0519], ["B", 0.3675, 0.806, 0.0988], ["O", 0.1447, 0.1183, 0.851], ["O", 0.6325, 0.5367, 0.16], ["O", 0.8163, 0.4355, 0.5376], ["O", 0.0106, 0.9621, 0.68], ["O", 0.2001, 0.953, 0.755], ["O", 0.5687, 0.7096, 0.1843], ["O", 0.9708, 0.3718, 0.7062], ["O", 0.2596, 0.436, 0.2977], ["Ca", 0.5405, 0.8152, 0.3673], ["O", 0.182, 0.5596, 0.5206], ["B", 0.0295, 0.7512, 0.9404], ["B", 0.7108, 0.9839, 0.3731], ["B", 0.701, 0.1827, 0.4413], ["B", 0.9114, 0.4755, 0.2712], ["O", 0.4831, 0.1723, 0.26], ["O", 0.7422, 0.0895, 0.4056], ["O", 0.6055, 0.3493, 0.7878], ["O", 0.5832, 0.1997, 0.4765], ["O", 0.6273, 0.7757, 0.831], ["B", 0.4647, 0.5108, 0.728], ["B", 0.9116, 0.4361, 0.7996], ["O", 0.4491, 0.1811, 0.0647], ["B", 0.6101, 0.6255, 0.2358], ["O", 0.3956, 0.174, 0.7071], ["O", 0.2035, 0.6134, 0.3293], ["B", 0.3383, 0.9276, 0.9433], ["O", 0.8176, 0.9295, 0.8691], ["O", 0.274, 0.6198, 0.9711], ["O", 0.0204, 0.2307, 0.3681], ["B", 0.9263, 0.919, 0.6063], ["B", 0.5105, 0.2631, 0.0238], ["O", 0.7193, 0.9408, 0.129], ["O", 0.6439, 0.6753, 0.9919], ["B", 0.9557, 0.7676, 0.143], ["O", 0.0804, 0.6805, 0.861], ["O", 0.4779, 0.7779, 0.0376], ["B", 0.9513, 0.618, 0.2616], ["O", 0.9374, 0.3993, 0.9116], ["O", 0.5748, 0.3854, 0.4557], ["O", 0.1014, 0.3556, 0.4967], ["Ca", 0.6143, 0.4756, 0.9301], ["O", 0.8235, 0.9646, 0.61], ["B", 0.7069, 0.9634, 0.5799], ["Ca", 0.1045, 0.2921, 0.8549], ["O", 0.9458, 0.2052, 0.7674], ["Ca", 0.7025, 0.5086, 0.4246], ["O", 0.5572, 0.0432, 0.1211], ["B", 0.0279, 0.3102, 0.2983], ["O", 0.8031, 0.1653, 0.9872], ["O", 0.5119, 0.5654, 0.8085], ["B", 0.3733, 0.7418, 0.5785], ["B", 0.3386, 0.3596, 0.9678], ["O", 0.6198, 0.64, 0.3465], ["O", 0.39, 0.8814, 0.2068], ["O", 0.8938, 0.8537, 0.1325], ["B", 0.7368, 0.4848, 0.1517], ["O", 0.7824, 0.4656, 0.0412], ["B", 0.2376, 0.5319, 0.2587]]}, "run_times": ["r²SCAN and HSE06 on the channel's crystal in our DFT code (8 atoms): 8 s on 16 vCPUs (Intel Xeon).", "melt, quench and vibrations of the glass with PET-MAD, 6 runs (132 atoms): 2,603 to 2,771 s each on 4 vCPUs (AMD EPYC).", "r²SCAN relaxation of the glass in our DFT code, 6 runs (132 atoms): 469 to 1,040 s each on 16 vCPUs (Intel Xeon).", "levels of the glass in our DFT code, once with HSE06 and twice with dielectric-dependent PBE0, 6 runs (132 atoms): 248 to 482 s each on 16 vCPUs (AMD EPYC, Intel Xeon).", "melt and quench of the insulator on the channel with PET-MAD, 10 runs (300 atoms): 703 to 1,943 s each on 16 vCPUs (AMD EPYC, Intel Xeon).", "r²SCAN relaxation of the stack in our DFT code, 10 runs (396 atoms): 259 to 639 s each on 16 vCPUs (AMD EPYC, Intel Xeon)."]}